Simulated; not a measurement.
{"formula": "MnPdTiSe4", "space_group": "Cm", "property": "magnetic moments under pressure", "method": {"name": "r²SCAN, from cells of slightly less and more volume with the shape and atoms relaxed, at 0 K", "program": "dft", "known_error": "In our tests of r²SCAN on three strongly magnetic metals, the net moment's fall with pressure was within 12% of the measured one in two of them, but three times too small in YFe₂, and in 29 crystals whose d ln m/d ln V was 1 or more, another meta-GGA found no magnetic order in half, and typically differed by a factor of two in the rest."}, "notes": ["The remaining notes are on the crystal's structure and ground state.", "Without a U, r²SCAN can turn an insulating sulfide or selenide with moments into a metal, as r²SCAN did GaV₄S₈ in our tests, though most such metals had no gap in HSE06 either.", "r²SCAN can give a metal moments that are too large, or that the real one lacks, and can choose the wrong order."], "structure": {"cell": {"a": 13.586, "b": 3.652, "c": 6.368, "beta": 116.58}, "sites": [["Mn", "2a", 0, 0, 0], ["Pd", "2a", 0.249, 0, 0.2982], ["Ti", "2a", 0.7408, 0, 0.6876], ["Se", "2a", 0.1069, 0, 0.4636], ["Se", "2a", 0.3529, 0, 0.0149], ["Se", "2a", 0.628, 0, 0.9711], ["Se", "2a", 0.882, 0, 0.5544]], "relaxed_in": "r²SCAN", "starting_structure": "a calculated one from the Open Quantum Materials Database"}, "values": {"log_moment_slope_with_log_volume": 0.56, "hydrostatic_bulk_modulus_GPa": 60.5}, "ground_state": {"method": "r²SCAN", "program": "dft", "energy_above_hull_meV_per_atom": 88, "magnetic_order": "ferrimagnetic"}, "notes_on_the_results": {"notes": ["With 2% less and more volume (steps of 0.02 in ln V), and the shape and atoms relaxed, in the same magnetic order, the pressure changes by +1.28 and −1.14 GPa, which is a bulk modulus of 60.5 GPa. Each 1% of volume changes a by 0.41%, b by 0.30% and c by 0.29%, and the angles too.", "The integral of the spin density's size, which is 0.78 μB per atom, changes by −1.18% when squeezed and by +1.05% when stretched, so d ln m/d ln V is 0.56. The net moment changes by +0.005 and −0.014 μB per formula unit."]}, "run_times": {"this_property": ["r²SCAN relaxation in a fixed cell, 9 runs (7 atoms, 648 k-points, spin-polarised): from 51 s (2 steps) to 1.7 min (5 steps) on 16 vCPUs, summing to 11 min."]}}